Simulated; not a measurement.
{"step": "cyclo[C(CH2CH3)CH2CH2CH2CH]* → cyclo[C(CH2CH3)CH2CH2CHCH]* + H*", "face": "CoAl(110)", "about": "Part of a network of reactions for the thermal atomic layer deposition of CoAl on itself. The slab was cut from the crystal at rev-vdW-DF2's lattice (a = 2.839 Å), and is 6.2 Å thick, with its lowest 50% of atoms held and Al and Co outermost. It's the face that NiAl and RhAl have lowest in rev-vdW-DF2, and its surface energy is 5% above that of CoAl's own lowest, (210), at the middle of the film's range of chemical potentials. In rev-vdW-DF2's tests of this slab with Cl, CO and an adatom, a finer k-mesh than the energies' moved an energy of adsorption by up to 0.02 eV (0.8%), a wider cell (where the site was the same) by 0.006 eV (0.3%), and more held layers by 0.04 eV (1.9%), where the percentages are of those energies' mean size. The clean slab has no moment in rev-vdW-DF2, but r²SCAN+rVV10 has a magnetic state that is 41 meV an atom lower, which isn't used.", "method": "Plane-wave PAW DFT in our DFT code. rev-vdW-DF2 made the structures and vibrations, from starts that learned potentials proposed, and r²SCAN+rVV10, optB88-vdW and RPBE are single points on those structures. optB88-vdW is close kin to rev-vdW-DF2, so their agreement shows little, and RPBE has no dispersion, so it binds large fragments too weakly. A star marks what is adsorbed. Each fragment is alone in its cell on a clean face, where a film that grows is crowded and rough. Energies are electronic, with no zero-point energy unless they say so. The slab is Al32Co32, with its lowest 32 atoms held, in a cell of 0.91 nm² by 25 Å, with a dipole correction. Its k-mesh is 2×2 shifted for structures and 3×3 shifted for energies, which are extrapolated from a Gaussian smearing of 0.2 eV. Each energy had a search for lower electronic states. rev-vdW-DF2's also tested for a magnet, and the other methods have spin only where it found one. Wavenumbers are with the slab held still, so by the reduced mass the stretch of a bond to one of its atoms is too low, by up to about half where that atom is much the lighter. Reactants and products are each at their lowest found, and apart, from runs that aren't among those timed here. Free molecules and solids were relaxed in rev-vdW-DF2 too, in cells and meshes of their own, and each method has one cutoff for them and the slab. Atoms count as bonded within 1.22 times the sum of their covalent radii plus 0.1 Å, and hollows of different stacking aren't told apart.", "search": "The learned potential PET-MAD began 18 scans and 40 guesses with the bonds half made, and refined the lowest, which it also tried at 24 other places. Another learned potential climbed from 32 copies of the lowest tops. DFT tried 2 of the lowest paths, and a lower one may exist. Moves between sites and conformers are taken to be faster than the step. One calculator jumped between all these structures, which is the likely cause of any warning on its trajectory's energy.", "known_errors": ["Against 15 barriers of small molecules on Ru, Rh, Ir and NiAl, derived from measurements (three are those of functionals that match molecular beams, one of them RPBE), the mean absolute error was 0.41 eV (46% of the mean size) in rev-vdW-DF2, 0.50 (55%) in r²SCAN+rVV10, 0.35 (39%) in optB88-vdW and 0.16 (18%) in RPBE. On average rev-vdW-DF2 put the 7 from the gas 0.56 eV (77%) too low, the 5 splittings on the surface 0.29 eV (31%) too low and the 3 recombinations 0.28 eV (22%) too high. In rev-vdW-DF2, 29 differences between them of over 0.2 eV (0.87 on average) were 58% off, and 86% had the right sign. So rev-vdW-DF2 missed our pass mark (0.2 eV and 25%, with differences under 50% off and 85% right in sign). RPBE met it. Trends between faces are barely tested. No measured case had a halogen, a precursor or a large ligand, or was on Mo or a silicide.", "A random 162 steps were searched again on PET-MAD alone, about three times as hard and from another seed. In rev-vdW-DF2 its top was over 0.1 eV lower (about 14% of a typical barrier) in 24, and that much higher in 11. Only 10 of the lower ones were converged saddles that lead to the products, and those were at most 0.5 eV lower.", "As a test of the program alone, VASP made r²SCAN+rVV10 single points on the same structures for 1099 steps of smaller fragments without spin. Its barriers differed from our DFT code's by a mean 0.004 eV (0.6% of their mean size), and by at most 0.03."], "outcome": "The top is a saddle that was converged on DFT's forces, with a negative curvature along its mode. DFT relaxations from its two sides gave the structures before and after it. Those could stop at 0.05 eV/Å, so either may be a shelf and no true minimum.", "top_above_the_reactants_eV": {"rev-vdW-DF2": 0.22, "r²SCAN+rVV10": 0.2, "optB88-vdW": 0.29, "RPBE": 0.4, "range": "0.20 eV, 72% of their mean size (0.09 eV without RPBE)"}, "top_above_the_free_molecule_eV": {"rev-vdW-DF2": -0.9, "r²SCAN+rVV10": -1.14, "optB88-vdW": -0.73, "RPBE": 0.8, "range": "1.94 eV, 217% of their mean size (0.41 eV without RPBE)", "signs": "differ, but only by RPBE's"}, "reaction_energy_eV": {"rev-vdW-DF2": -0.46, "r²SCAN+rVV10": -0.51, "optB88-vdW": -0.4, "RPBE": -0.26, "range": "0.25 eV, 61% of their mean size (0.11 eV without RPBE)", "signs": "agree"}, "rates": {"about": "By transition-state theory, at kT/h over the highest in free energy of the top and the two sides, with no tunnelling, diffusion or count of equivalent paths. Where two fragments meet, a constant is per site, and is to be multiplied by both coverages. The adsorbate's atoms vibrate harmonically on a rigid slab, with imaginary modes and those under 50 cm⁻¹ raised to that, which understates the entropy of what is loosely bound.", "°C": [200, 300, 400], "forward": {"rev-vdW-DF2_zero_point_change_to_the_top_eV": -0.14, "rev-vdW-DF2_prefactor_over_the_top_at_300_°C_per_s": "4.0e+12", "log10_rate_constant_per_s": {"rev-vdW-DF2": [11.7, 11.9, 12.0], "r²SCAN+rVV10": [11.9, 12.1, 12.2], "optB88-vdW": [10.9, 11.2, 11.5], "RPBE": [9.7, 10.3, 10.7], "range": [2.2, 1.8, 1.5], "range_without_RPBE": [1.0, 0.9, 0.7]}}, "backward": {"rev-vdW-DF2_zero_point_change_to_the_top_eV": 0.02, "rev-vdW-DF2_prefactor_over_the_top_at_300_°C_per_s": "5.3e+12", "log10_rate_constant_per_s": {"rev-vdW-DF2": [5.2, 6.6, 7.5], "r²SCAN+rVV10": [4.9, 6.3, 7.3], "optB88-vdW": [5.1, 6.4, 7.4], "RPBE": [5.5, 6.7, 7.7], "range": [0.6, 0.4, 0.4], "range_without_RPBE": [0.3, 0.3, 0.2]}}, "from_the_gas": {"about": "Of an ideal gas that is trapped at every collision, and then either leaves or takes this step, on 15 sites a nm².", "collisions_per_site_and_s_at_10_Pa": [8200.0, 7500.0, 6900.0], "log10_chance_per_collision": {"rev-vdW-DF2": [0.0, 0.0, 0.0], "r²SCAN+rVV10": [0.0, 0.0, 0.0], "optB88-vdW": [0.0, 0.0, -0.1], "RPBE": [-12.9, -11.6, -10.6], "range": [12.9, 11.6, 10.6], "range_without_RPBE": [0.0, 0.0, 0.1]}}}, "in_rev-vdW-DF2": {"apart": {"cyclo[C(CH2CH3)CH2CH2CH2CH]*": "C to 1 Co; C to 1 Al and 2 Co; H to 1 Co", "cyclo[C(CH2CH3)CH2CH2CHCH]*": "C to 1 Co (×2); C to 1 Al and 2 Co", "H*": "H to 2 Co"}, "along_the_path": {"before": {"eV_against_the_top_on_the_structures_mesh": -0.19, "parting_C11–H13_Å": 1.16, "bonded": "C to 1 Co; C to 1 Al and 1 Co; H to 1 Co"}, "top": {"eV_against_the_top_on_the_structures_mesh": 0.0, "parting_C11–H13_Å": 1.5, "bonded": "C to 1 Co (×2); C to 1 Al and 2 Co; H to 1 Co"}, "after": {"eV_against_the_top_on_the_structures_mesh": -0.44, "parting_C11–H13_Å": 2.33, "bonded": "C to 1 Co (×2); C to 1 Al and 1 Co; H to 1 Al and 2 Co"}}, "at_the_top": {"bonds_to_the_slab_Å": {"C8–Co(s)": [2.05], "C9–Co(s)": [2.23, 2.3], "C9–Al(s)": [2.33], "C11–Co(s)": [2.09], "H13–Co(s)": [1.55]}, "own_bonds_Å": {"C1–C5": 1.52, "C5–C8": 1.53, "C8–C9": 1.48, "C9–C11": 1.49, "C11–C14": 1.53, "C8–C17": 1.55, "C14–C17": 1.55}, "bader_charge_e": -0.74, "bader_charges_e": {"C1": 0.01, "C5": 0.06, "C8": -0.13, "C9": -0.38, "C11": -0.12, "C14": 0.02, "C17": -0.0}, "work_function_eV": {"clean": 5.0, "with_it": 3.94}, "d_band_centre_of_the_bonded_atoms_when_clean_eV": -0.72, "largest_move_of_a_slab_atom_Å": 0.24, "wavenumbers_cm-1": "855i 64 72 101 126 158 214 233 237 285 344 400 445 505 580 651 694 752 765 798 890 914 948 973 999 1028 1047 1064 1082 1118 1146 1170 1199 1217 1225 1246 1276 1295 1304 1338 1385 1412 1425 1425 1444 1750 2735 2823 2845 2864 2896 2908 2932 2957 2960 2991 3004", "structure_Å": "C1 0.00 0.00 3.01; H2 0.82 -0.67 3.31; H3 -0.05 0.83 3.73; H4 0.28 0.44 2.03; C5 -1.33 -0.72 2.91; H6 -2.11 -0.02 2.54; H7 -1.65 -1.01 3.93; C8 -1.34 -2.00 2.07; C9 -2.68 -2.50 1.70; H10 -3.52 -1.84 1.99; C11 -2.87 -3.92 2.11; H12 -3.81 -4.08 2.65; H13 -3.25 -5.04 1.19; C14 -1.61 -4.35 2.87; H15 -1.89 -4.52 3.92; H16 -1.19 -5.30 2.50; C17 -0.60 -3.17 2.76; H18 0.32 -3.48 2.23; H19 -0.27 -2.86 3.76; Co(s) -1.38 -1.77 0.03; Al(s) -3.89 -1.67 -0.11; Co(s) -3.00 -4.04 0.02"}}, "notes": ["In RPBE the reactant lies above the free molecule at this structure, so that method's rates here mean little.", "No barrier was sought between the gas and its adsorbed state."], "run_times": ["a search for a fragment's poses with the learned potential PET-MAD (83 atoms): 561 s on 16 vCPUs (AMD EPYC).", "a search for a step's saddles with the learned potential PET-MAD (83 atoms): 517 s on 16 vCPUs (AMD EPYC).", "rev-vdW-DF2 search for a saddle and its ends in our DFT code, with the learned potential PET-MAD choosing the steps (83 atoms): 373 s on 16 vCPUs (AMD EPYC).", "rev-vdW-DF2 relaxation of a slab in our DFT code (64 atoms): 17 s on 16 vCPUs (AMD EPYC).", "rev-vdW-DF2 single point on a slab in our DFT code, with a search for lower electronic states, 3 runs (64 to 83 atoms): 11 to 399 s each on 16 vCPUs (AMD EPYC).", "r²SCAN+rVV10 single point on a slab in our DFT code, with a search for lower electronic states, 2 runs (64 to 83 atoms): 66 to 182 s each on 16 vCPUs (AMD EPYC, Intel Xeon).", "optB88-vdW single point on a slab in our DFT code, with a search for lower electronic states, 2 runs (64 to 83 atoms): 23 to 36 s each on 16 vCPUs (AMD EPYC).", "RPBE single point on a slab in our DFT code, with a search for lower electronic states, 2 runs (64 to 83 atoms): 18 to 27 s each on 16 vCPUs (AMD EPYC).", "searches for saddles and their ends with a learned potential, and not DFT (83 atoms): 16 s on one shared H100.", "rev-vdW-DF2 force constants of an adsorbate by finite differences in our DFT code, 4 runs (83 atoms): 265 to 625 s each on 16 vCPUs (AMD EPYC, Intel Xeon)."]}